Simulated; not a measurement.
{"formula": "PuGeI6", "space_group": "C2/m", "property": "electric field gradients and quadrupole couplings", "method": {"name": "r²SCAN+rVV10", "program": "dft", "known_error": "In our tests on 74 crystals, none a known magnet or with a U, 83 quadrupole couplings lay typically 10% from the measured ones, but small ones can be far off, and in four salts with nearly degenerate d orbitals Fe's Mössbauer splittings were mostly 1.6 to 3 times too large."}, "notes": ["The gradients are for atoms at rest. Vzz is the tensor's principal value of largest size. A coupling is the size of eQVzz/h, for the isotope's tabulated quadrupole moment Q (Stone, IAEA, INDC(NDS)-0833, 2021). A site's number counts its element's sites in the structure's order.", "Spin–orbit coupling is left out, which can move the gradients at and beside Pu and I. In our tests it moved some heavy elements' by next to nothing, and Bi's in Bi₂Se₃ by over half.", "The gradients are those of the magnetic state, whose order, uneven filling of the orbitals or slight distortion can give a site a gradient or an asymmetry that the structure's symmetry forbids. Where it makes a site's atoms differ, the largest is given. An NQR line leaves out the hyperfine field of that order, which would split it.", "The remaining notes are on the crystal's structure and ground state.", "A partly filled 5f shell has several states in r²SCAN, and a calculation can end in one that is up to 0.1 eV per atom above the lowest, with another gap and another ranking of the magnetic orders.", "r²SCAN puts the filled 5f levels of plutonium too high and the empty ones too low, so the real gap may be much wider than r²SCAN's, as it was by 1.5 to 2 eV in our tests of three dioxides.", "r²SCAN+rVV10 can choose the wrong magnetic order, or give one to a crystal that really has none."], "caution": "Some of these results are doubtful; see the notes after them.", "structure": {"cell": {"a": 7.323, "b": 12.657, "c": 7.317, "beta": 108.71}, "sites": [["Pu", "2a", 0, 0, 0], ["Ge", "2d", 0, 0.5, 0.5], ["I", "4i", 0.2507, 0, 0.751], ["I", "8j", 0.2479, 0.3343, 0.7477]], "relaxed_in": "r²SCAN+rVV10", "starting_structure": "a calculated one from the Alexandria database"}, "values": {"sites": {"Pu": {"Vzz_1e21_V_per_m2": null}, "Ge": {"Vzz_1e21_V_per_m2": 3.95, "asymmetry": 0.48, "isotope": "73Ge", "quadrupole_coupling_size_MHz": 18.7, "highest_NQR_line_MHz": 3.06}, "I1": {"Vzz_1e21_V_per_m2": 37.8, "asymmetry": 0.3, "Vzz_axis": "along its bonds to Ge and Pu", "isotope": "127I", "quadrupole_coupling_size_MHz": 628, "highest_NQR_line_MHz": 185}, "I2": {"Vzz_1e21_V_per_m2": -25.8, "asymmetry": 0.87, "Vzz_axis": "at 90° to its shortest bond (to Ge)", "isotope": "127I", "quadrupole_coupling_size_MHz": 429, "highest_NQR_line_MHz": 116}}}, "ground_state": {"method": "r²SCAN+rVV10", "program": "dft", "energy_above_hull_meV_per_atom": 92, "magnetic_order": "antiferromagnetic", "kind_of_order_is_decided_in_this_method": false}, "notes_on_the_results": {"notes": ["In 10²¹ V/m², Vzz comes out as +11.5 (asymmetry 0.85) at Pu. That isn't given as a value, since the f shell may be partly filled, and this calculation can't be relied on for which of its orbitals are filled.", "By Löwdin's projections, I1's p orbital along the axis of Vzz holds 1.53 electrons, and the two across it 1.81 each on average; I2's p orbital along the axis of Vzz holds 1.83 electrons, and the two across it 1.64 each on average. These counts move charge from anions to cations, so they compare only between sites with like neighbours, and to about 0.03 electron. In our tests such counts followed large changes of a gradient, but not always those of about 10%.", "Where the asymmetry is near 1, Vzz's sign and axis say little.", "The remaining notes are on the crystal's structure and ground state.", "The ground state's moments on plutonium are the spins alone, without the orbital moments that spin–orbit coupling brings. The real moments on plutonium, and their order, may be quite different, or they may vanish.", "The magnetic order is undecided, since the lowest states are too close to rank with confidence.", "The gap depends on the order: in r²SCAN+rVV10 and on the same k-points, another state, with a net moment of 4.0 μB per formula unit, has a gap that is 0.05 eV narrower.", "The ground state's band edges weren't searched for again with spin–orbit coupling, so its gap with that may be too wide."]}, "run_times": {"this_property": ["r²SCAN+rVV10 single point with electric field gradients (16 atoms, 75 k-points, spin-polarised): 48 s on 16 vCPUs (AMD EPYC).", "r²SCAN+rVV10 single point (16 atoms, 75 k-points, spin-polarised): 83 s on 16 vCPUs (Intel Xeon).", "Together these used 35 vCPU-minutes."]}}